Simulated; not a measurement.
{"series": "Core levels after adsorption of SiCl4 on hydroxylated HfO₂", "what_changes": "its form and face", "about": "These values are gathered from the members' own records, and the series may have further members that aren't given here. A pair of members is compared in the methods that have both. The methods disagree on it if two put it in opposite orders, each by more than any stated margin, and it's otherwise too close to tell if one is within that margin. Signs are counted likewise. A percentage is null where the mean size is within the margin. Agreement between methods doesn't show that they're right.", "quantities": [{"quantity": "Si 2p3/2 binding energy from the clean face's vacuum level, in eV", "methods_and_checks": ["Plane-wave PAW DFT in VASP 6.6.1, as the difference of total energies with and without a core hole, corrected on a surface for the hole's periodic images. Each functional takes the same structure, which r²SCAN+rVV10 in our DFT code relaxed, mostly from a learned potential's proposal. Each element's binding energies are tied to one measured line, so the functionals' agreement on their size shows little, and it's their changes between members that test them. The runs have a frozen core, and on our test molecules r²SCAN's 2p shifts of Al, Si, P and S were on average 6 to 7% larger than all-electron PySCF's, by up to 0.6 eV, and some metals' were off by as large a share or more. A small shift whose initial- and final-state parts nearly cancel can be off by a larger one. A member with unlike atoms of an element gives the sort that its note names. Unless the quantity names an element, that atom can be of another element from one member to the next, as the one that binds comes first. Outside metals each face has its own zero, its vacuum level, so a change of binding energy between faces includes that of their potentials, and spectra wouldn't show it as it stands. Members can differ in their site and coverage, and their own records have the known errors."], "members": [{"member": "hydroxylated monoclinic HfO₂(-111), with 2.3 terminal OH and 2.3 bridging OH per nm²", "note": "2p3/2 of Si in SiCl4, bonded to 4 Cl, and to O of the surface; its own record has a doubt; its sort is unchecked against measurements", "r²SCAN": 108.86, "HSE06": 108.98, "PBEsol": 108.58}, {"member": "hydroxylated monoclinic HfO₂(001), with 7.6 bridging OH per nm²", "note": "2p3/2 of Si in SiCl4, bonded to 4 Cl, and to O of the surface; its sort is unchecked against measurements", "r²SCAN": 108.61, "HSE06": 108.75, "PBEsol": 108.35}, {"member": "amorphous HfO₂ with 6.7 OH per nm²", "note": "2p3/2 of Si in SiCl4, bonded to 4 Cl, and to 2 O of the surface; its sort is unchecked against measurements", "r²SCAN": 107.71, "HSE06": 107.83, "PBEsol": 107.44}], "agreement": {"margin": 0.1, "all methods": {"on_each_member's_sign": {"agree": 3, "disagree": 0}, "on_each_pair's_order": {"agree": 3, "disagree": 0}}, "HSE06 against r²SCAN": {"on_each_member's_sign": {"agree": 3, "disagree": 0}, "on_each_pair's_order": {"agree": 3, "disagree": 0}, "mean_difference": 0.127, "mean_absolute_difference_as_percent_of_the_mean_size": 0.1, "mean_absolute_difference_in_changes_between_members_as_percent_of_their_mean_size": 1.7}, "PBEsol against r²SCAN": {"on_each_member's_sign": {"agree": 3, "disagree": 0}, "on_each_pair's_order": {"agree": 3, "disagree": 0}, "mean_difference": -0.27, "mean_absolute_difference_as_percent_of_the_mean_size": 0.2, "mean_absolute_difference_in_changes_between_members_as_percent_of_their_mean_size": 1.7}}}, {"quantity": "shift from free SiCl4's Si bonded to 4 Cl, in eV", "methods_and_checks": ["Plane-wave PAW DFT in VASP 6.6.1, as the difference of total energies with and without a core hole, corrected on a surface for the hole's periodic images. Each functional takes the same structure, which r²SCAN+rVV10 in our DFT code relaxed, mostly from a learned potential's proposal. Each element's binding energies are tied to one measured line, so the functionals' agreement on their size shows little, and it's their changes between members that test them. The runs have a frozen core, and on our test molecules r²SCAN's 2p shifts of Al, Si, P and S were on average 6 to 7% larger than all-electron PySCF's, by up to 0.6 eV, and some metals' were off by as large a share or more. A small shift whose initial- and final-state parts nearly cancel can be off by a larger one. A member with unlike atoms of an element gives the sort that its note names. Unless the quantity names an element, that atom can be of another element from one member to the next, as the one that binds comes first. Outside metals each face has its own zero, its vacuum level, so a change of binding energy between faces includes that of their potentials, and spectra wouldn't show it as it stands. Members can differ in their site and coverage, and their own records have the known errors."], "members": [{"member": "hydroxylated monoclinic HfO₂(-111), with 2.3 terminal OH and 2.3 bridging OH per nm²", "note": "2p3/2 of Si in SiCl4, bonded to 4 Cl, and to O of the surface; counted from free SiCl4's Si bonded to 4 Cl; its own record has a doubt; its sort is unchecked against measurements", "r²SCAN": -1.34, "HSE06": -1.3, "PBEsol": -1.4}, {"member": "hydroxylated monoclinic HfO₂(001), with 7.6 bridging OH per nm²", "note": "2p3/2 of Si in SiCl4, bonded to 4 Cl, and to O of the surface; counted from free SiCl4's Si bonded to 4 Cl; its sort is unchecked against measurements", "r²SCAN": -1.59, "HSE06": -1.53, "PBEsol": -1.63}, {"member": "amorphous HfO₂ with 6.7 OH per nm²", "note": "2p3/2 of Si in SiCl4, bonded to 4 Cl, and to 2 O of the surface; counted from free SiCl4's Si bonded to 4 Cl; its sort is unchecked against measurements", "r²SCAN": -2.49, "HSE06": -2.45, "PBEsol": -2.55}], "agreement": {"margin": 0.1, "all methods": {"on_each_member's_sign": {"agree": 3, "disagree": 0}, "on_each_pair's_order": {"agree": 3, "disagree": 0}}, "HSE06 against r²SCAN": {"on_each_member's_sign": {"agree": 3, "disagree": 0}, "on_each_pair's_order": {"agree": 3, "disagree": 0}, "mean_difference": 0.0467, "mean_absolute_difference_as_percent_of_the_mean_size": 2.6, "mean_absolute_difference_in_changes_between_members_as_percent_of_their_mean_size": 1.7}, "PBEsol against r²SCAN": {"on_each_member's_sign": {"agree": 3, "disagree": 0}, "on_each_pair's_order": {"agree": 3, "disagree": 0}, "mean_difference": -0.0533, "mean_absolute_difference_as_percent_of_the_mean_size": 3.0, "mean_absolute_difference_in_changes_between_members_as_percent_of_their_mean_size": 1.7}}}, {"quantity": "Cl 2p3/2 binding energy from the clean face's vacuum level, in eV", "methods_and_checks": ["Plane-wave PAW DFT in VASP 6.6.1, as the difference of total energies with and without a core hole, corrected on a surface for the hole's periodic images. Each functional takes the same structure, which r²SCAN+rVV10 in our DFT code relaxed, mostly from a learned potential's proposal. Each element's binding energies are tied to one measured line, so the functionals' agreement on their size shows little, and it's their changes between members that test them. The runs have a frozen core, and on our test molecules r²SCAN's 2p shifts of Al, Si, P and S were on average 6 to 7% larger than all-electron PySCF's, by up to 0.6 eV, and some metals' were off by as large a share or more. A small shift whose initial- and final-state parts nearly cancel can be off by a larger one. A member with unlike atoms of an element gives the sort that its note names. Unless the quantity names an element, that atom can be of another element from one member to the next, as the one that binds comes first. Outside metals each face has its own zero, its vacuum level, so a change of binding energy between faces includes that of their potentials, and spectra wouldn't show it as it stands. Members can differ in their site and coverage, and their own records have the known errors."], "members": [{"member": "hydroxylated monoclinic HfO₂(-111), with 2.3 terminal OH and 2.3 bridging OH per nm²", "note": "2p3/2 of Cl in SiCl4, bonded to Si, and to Hf of the surface; the mean of 1 at 204.16 and 1 at 204.93 in r²SCAN; its own record has a doubt; its sort is unchecked against measurements", "r²SCAN": 204.54, "HSE06": 204.55, "PBEsol": 204.52}, {"member": "hydroxylated monoclinic HfO₂(001), with 7.6 bridging OH per nm²", "note": "2p3/2 of Cl in SiCl4, bonded to Si, and to Hf of the surface; its sort is unchecked against measurements", "r²SCAN": 203.93, "HSE06": 203.94, "PBEsol": 203.96}, {"member": "amorphous HfO₂ with 6.7 OH per nm²", "note": "2p3/2 of Cl in SiCl4, bonded to Si, and to Hf of the surface; its sort is unchecked against measurements", "r²SCAN": 203.11, "HSE06": 203.13, "PBEsol": 203.12}], "agreement": {"margin": 0.1, "all methods": {"on_each_member's_sign": {"agree": 3, "disagree": 0}, "on_each_pair's_order": {"agree": 3, "disagree": 0}}, "HSE06 against r²SCAN": {"on_each_member's_sign": {"agree": 3, "disagree": 0}, "on_each_pair's_order": {"agree": 3, "disagree": 0}, "mean_difference": 0.0133, "mean_absolute_difference_as_percent_of_the_mean_size": 0.0, "mean_absolute_difference_in_changes_between_members_as_percent_of_their_mean_size": 0.7}, "PBEsol against r²SCAN": {"on_each_member's_sign": {"agree": 3, "disagree": 0}, "on_each_pair's_order": {"agree": 3, "disagree": 0}, "mean_difference": 0.00667, "mean_absolute_difference_as_percent_of_the_mean_size": 0.0, "mean_absolute_difference_in_changes_between_members_as_percent_of_their_mean_size": 3.5}}}, {"quantity": "shift from free SiCl4's Cl bonded to Si, in eV", "methods_and_checks": ["Plane-wave PAW DFT in VASP 6.6.1, as the difference of total energies with and without a core hole, corrected on a surface for the hole's periodic images. Each functional takes the same structure, which r²SCAN+rVV10 in our DFT code relaxed, mostly from a learned potential's proposal. Each element's binding energies are tied to one measured line, so the functionals' agreement on their size shows little, and it's their changes between members that test them. The runs have a frozen core, and on our test molecules r²SCAN's 2p shifts of Al, Si, P and S were on average 6 to 7% larger than all-electron PySCF's, by up to 0.6 eV, and some metals' were off by as large a share or more. A small shift whose initial- and final-state parts nearly cancel can be off by a larger one. A member with unlike atoms of an element gives the sort that its note names. Unless the quantity names an element, that atom can be of another element from one member to the next, as the one that binds comes first. Outside metals each face has its own zero, its vacuum level, so a change of binding energy between faces includes that of their potentials, and spectra wouldn't show it as it stands. Members can differ in their site and coverage, and their own records have the known errors."], "members": [{"member": "hydroxylated monoclinic HfO₂(-111), with 2.3 terminal OH and 2.3 bridging OH per nm²", "note": "2p3/2 of Cl in SiCl4, bonded to Si, and to Hf of the surface; the mean of 1 at -2.56 and 1 at -1.79 in r²SCAN; counted from free SiCl4's Cl bonded to Si; its own record has a doubt; its sort is unchecked against measurements", "r²SCAN": -2.17, "HSE06": -2.17, "PBEsol": -2.18}, {"member": "hydroxylated monoclinic HfO₂(001), with 7.6 bridging OH per nm²", "note": "2p3/2 of Cl in SiCl4, bonded to Si, and to Hf of the surface; counted from free SiCl4's Cl bonded to Si; its sort is unchecked against measurements", "r²SCAN": -2.78, "HSE06": -2.78, "PBEsol": -2.74}, {"member": "amorphous HfO₂ with 6.7 OH per nm²", "note": "2p3/2 of Cl in SiCl4, bonded to Si, and to Hf of the surface; counted from free SiCl4's Cl bonded to Si; its sort is unchecked against measurements", "r²SCAN": -3.61, "HSE06": -3.6, "PBEsol": -3.58}], "agreement": {"margin": 0.1, "all methods": {"on_each_member's_sign": {"agree": 3, "disagree": 0}, "on_each_pair's_order": {"agree": 3, "disagree": 0}}, "HSE06 against r²SCAN": {"on_each_member's_sign": {"agree": 3, "disagree": 0}, "on_each_pair's_order": {"agree": 3, "disagree": 0}, "mean_difference": 0.00333, "mean_absolute_difference_as_percent_of_the_mean_size": 0.1, "mean_absolute_difference_in_changes_between_members_as_percent_of_their_mean_size": 0.7}, "PBEsol against r²SCAN": {"on_each_member's_sign": {"agree": 3, "disagree": 0}, "on_each_pair's_order": {"agree": 3, "disagree": 0}, "mean_difference": 0.02, "mean_absolute_difference_as_percent_of_the_mean_size": 0.9, "mean_absolute_difference_in_changes_between_members_as_percent_of_their_mean_size": 3.5}}}, {"quantity": "shift from the substrate's own line, of a surface atom that the species has changed, in eV", "methods_and_checks": ["Plane-wave PAW DFT in VASP 6.6.1, as the difference of total energies with and without a core hole, corrected on a surface for the hole's periodic images. Each functional takes the same structure, which r²SCAN+rVV10 in our DFT code relaxed, mostly from a learned potential's proposal. Each element's binding energies are tied to one measured line, so the functionals' agreement on their size shows little, and it's their changes between members that test them. The runs have a frozen core, and on our test molecules r²SCAN's 2p shifts of Al, Si, P and S were on average 6 to 7% larger than all-electron PySCF's, by up to 0.6 eV, and some metals' were off by as large a share or more. A small shift whose initial- and final-state parts nearly cancel can be off by a larger one. A member with unlike atoms of an element gives the sort that its note names. Unless the quantity names an element, that atom can be of another element from one member to the next, as the one that binds comes first. Outside metals each face has its own zero, its vacuum level, so a change of binding energy between faces includes that of their potentials, and spectra wouldn't show it as it stands. Members can differ in their site and coverage, and their own records have the known errors."], "members": [{"member": "hydroxylated monoclinic HfO₂(-111), with 2.3 terminal OH and 2.3 bridging OH per nm²", "note": "4f7/2 of surface Hf bonded to 6 O, and to Cl of the species; its own record has a doubt; its sort is unchecked against measurements", "r²SCAN": 0.06, "HSE06": 0.07, "PBEsol": 0.05}, {"member": "hydroxylated monoclinic HfO₂(001), with 7.6 bridging OH per nm²", "note": "4f7/2 of surface Hf bonded to 6 O, and to Cl of the species; the mean of 1 at 0.01 and 1 at 0.49 in r²SCAN; its sort is unchecked against measurements", "r²SCAN": 0.25, "HSE06": 0.27, "PBEsol": 0.23}, {"member": "amorphous HfO₂ with 6.7 OH per nm²", "note": "4f7/2 of surface Hf bonded to 6 O, and to Cl of the species; its sort is unchecked against measurements", "r²SCAN": 0.56, "HSE06": 0.6, "PBEsol": 0.51}], "agreement": {"margin": 0.1, "all methods": {"on_each_member's_sign": {"agree": 2, "disagree": 0, "too_close_to_tell": 1}, "on_each_pair's_order": {"agree": 3, "disagree": 0}}, "HSE06 against r²SCAN": {"on_each_member's_sign": {"agree": 2, "disagree": 0, "too_close_to_tell": 1}, "on_each_pair's_order": {"agree": 3, "disagree": 0}, "mean_difference": 0.0233, "mean_absolute_difference_as_percent_of_the_mean_size": 8.0, "mean_absolute_difference_in_changes_between_members_as_percent_of_their_mean_size": 6.0}, "PBEsol against r²SCAN": {"on_each_member's_sign": {"agree": 2, "disagree": 0, "too_close_to_tell": 1}, "on_each_pair's_order": {"agree": 3, "disagree": 0}, "mean_difference": -0.0267, "mean_absolute_difference_as_percent_of_the_mean_size": 9.2, "mean_absolute_difference_in_changes_between_members_as_percent_of_their_mean_size": 8.0}}}]}